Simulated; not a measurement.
{"formula": "Ba3Ti3O6(BO3)2", "space_group": "P-62m", "property": "large polarons", "method": {"name": "r²SCAN, by Fröhlich's model and Feynman's solution of it, from the band masses, the Born charges and the vibrations at Γ", "program": "dft", "known_error": "In our tests on six simple semiconductors and halides, the electrons' coupling lay within 20% of the value that follows from measurements in five (listed by Devreese, arXiv:cond-mat/0004497) and was half of it in CuCl (whose measured phonon we took from memory), and holes, edges of d or f bands and compounds of Pb, Bi or Po weren't tested."}, "notes": ["The remaining notes are on the crystal's structure and ground state.", "The gap in r²SCAN is typically 20 to 30% too narrow, by our tests."], "caution": "Some of these results are doubtful; see the notes after them.", "structure": {"cell": {"a": 8.8, "c": 3.814}, "sites": [["Ba", "3f", 0.4041, 0, 0], ["Ti", "3g", 0.7657, 0, 0.5], ["B", "2d", "1/3", "2/3", 0.5], ["O", "3f", 0.7363, 0, 0], ["O", "3g", 0.1855, 0, 0.5], ["O", "6k", 0.1858, 0.6813, 0.5]], "relaxed_in": "r²SCAN", "starting_structure": "a measured one from the Crystallography Open Database"}, "values": {"electron_frohlich_coupling": null, "electron_polaron_binding_meV": null, "electron_polaron_mass_m_e": null, "hole_frohlich_coupling": null, "hole_polaron_binding_meV": null, "hole_polaron_mass_m_e": null, "mean_longitudinal_polar_phonon_meV": null}, "ground_state": {"method": "r²SCAN", "program": "dft", "energy_above_hull_meV_per_atom": 14, "magnetic_order": "none"}, "notes_on_the_results": {"notes": ["A vibration at Γ is imaginary, at 157i cm⁻¹, so the crystal would distort. That vibration's kinetic energy is 62% Ti and 35% O. The model can't be solved with that vibration. ε∞, which doesn't depend on the vibrations, is 4.59."]}, "run_times": {"this_property": ["r²SCAN DFPT Γ-point phonons, permittivity and Born charges with their ground state (20 atoms, 63 k-points, 63-point k-mesh for the density and further k-points of its own for the field's response): 2.0 min on 4 vCPUs (AMD EPYC 9R45).", "r²SCAN single point with band energies, 2 runs (20 atoms, 54 k-points, bands at 42 k-points): 9 to 15 s each on 16 vCPUs (AMD EPYC).", "r²SCAN single point with band energies, 2 runs (20 atoms, 54 k-points, bands at 24 k-points): 22 to 25 s each on 4 vCPUs (AMD EPYC).", "Together these used 17 vCPU-minutes."]}}